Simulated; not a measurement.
{"formula": "Ta3CrB8", "space_group": "P6/mmm", "property": "magnetocrystalline anisotropy and orbital moments", "method": {"name": "r²SCAN with spin–orbit coupling, in the projected form, by second variation, summed by tetrahedra", "program": "dft", "known_error": "On 20 ferromagnetic metals in our tests, given their measured structures and orders, it had the measured easy direction for 16 and the anisotropy constant within a factor of two for 10, but another order can reverse its sign. r²SCAN has no unique form for spins that can tilt. On 60 random magnets with small cells, in the DFT code but with smearing, older PAW data and coarser k-meshes, the spin–orbit part in its multicollinear form, which we trust less, differed from the projected form's by a median of 21%, and had the other sign for 6. In the projected form, second variation came within 10% of self-consistent runs for 56 of the 58 of those that had both."}, "notes": ["With so heavy an element, second variation can be a third off a self-consistent result.", "The anisotropy is for 0 K, and includes the dipolar energy. We haven't tested the orbital moments against measurements.", "An element's sites are numbered as they come in the structure.", "The remaining notes are on the crystal's structure and ground state.", "r²SCAN puts the magnetic metals Cr, Fe and Co too low in energy beside many of their compounds, so one that has been made can seem unstable, most of all where that element is among its competing phases.", "r²SCAN can give a metal moments that are too large, or that the real one lacks, and can choose the wrong order."], "caution": "The crystal's structure or ground state is in some doubt; see the notes after the results.", "values": {"anisotropy_constant_MJ_per_m3": -0.45, "anisotropy_energy_meV_per_magnetic_atom": -0.3, "easy_plane_at_right_angles_to": "c", "direction_is_clear_of_the_k_point_error": true, "orbital_moments_μB": {"spins along c": {"Ta2": -0.002, "Cr": 0.022}, "spins along a": {"Ta2": -0.001, "Cr": -0.008}}}, "structure": {"cell": {"a": 3.072, "c": 12.985}, "sites": [["Ta", "1a", 0, 0, 0], ["Ta", "2e", 0, 0, 0.2532], ["Cr", "1b", 0, 0, 0.5], ["B", "4h", "1/3", "2/3", 0.1275], ["B", "4h", "1/3", "2/3", 0.3832]], "relaxed_in": "r²SCAN", "starting_structure": "a calculated one, made by putting other elements into a structure from the Materials Project or the Crystallography Open Database and relaxing it with the learned potential PET-OMat"}, "ground_state": {"method": "r²SCAN", "program": "dft", "energy_above_hull_meV_per_atom": 48, "magnetic_order": "antiferromagnetic", "kind_of_order_is_decided_in_this_method": false}, "notes_on_the_results": {"notes": ["In the calculated order, spins are parallel out to 12.29 Å, and opposed in all of the Cr–Cr pairs at 12.98 Å and in all at 13.34 Å. The real crystal's pattern can be another.", "Spin–orbit coupling is added to the collinear state by second variation. In r²SCAN the spin moments within atomic spheres are Cr ±2.42 μB.", "The spins lie in the plane at right angles to c. Along c they cost 0.298 meV per magnetic atom more, so K = −0.45 MJ/m³, to within about 0.04 from the k-points and how they are summed.", "In meV per magnetic atom, the energy along a less that along c is made of −0.182 from spin–orbit coupling in second variation with smearing, −0.022 from removing the smearing and −0.093 from the dipolar fields between the atoms (without a sample's shape). Half the change in each element's spin–orbit energy is Ta +0.054, Cr −0.264, B +0.002. That splits what two elements cause together equally between them, and would add up to the first part if second order were exact.", "Orbital moments are means over a site's atoms, projected on orthogonalised (Löwdin) atomic orbitals, in second variation, and positive where parallel to the atom's spin.", "The dipolar part is summed over the spin density of the run without spin–orbit coupling. It leaves out each atom's field on itself, taking an atom to be all the points that lie nearest to it. With touching spheres as the atoms, it would be −0.094 meV per magnetic atom, in place of −0.093.", "In its projected form, r²SCAN sees the spin density only along the direction that is being tested, so a tilt of the spins away from that direction has no exchange field.", "The finest k-mesh has 7,776 points. The directions' energies are summed on it by tetrahedra, which have no smearing but converge more slowly with the k-mesh. The density, the spin and orbital moments and the elements' shares have a Gaussian smearing of 0.1 eV. The PAW data and the cutoff, of 528 eV, are the defaults of the DFT code.", "The remaining notes are on the crystal's structure and ground state.", "The magnetic order is undecided, since the lowest states are too close to rank with confidence."]}, "run_times": {"this_property": ["r²SCAN single point (24 atoms, 288 k-points, spin-polarised): 3.3 min on 8 vCPUs (Intel Xeon).", "NumPy and SciPy, dipolar sum over the spin density: 24 s on 8 vCPUs (Intel Xeon).", "r²SCAN single point with force-theorem magnetic anisotropy, continued from the converged state, 3 runs (24 atoms, 288 k-points, spin-polarised): from 6.5 min to 28 min (7,776-point k-mesh for the non-self-consistent bands) on 8 vCPUs (Intel Xeon), summing to 56 min.", "Together these used 7.9 vCPU-hours."]}}